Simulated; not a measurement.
{"formula": "Ag5Au6", "space_group": "C2/m", "property": "optical response and colour of a metal", "method": {"name": "r²SCAN", "program": "dft", "known_error": "In our tests on 21 metals, its reflectance near 633 nm missed the measured one by 4 percentage points in the median, but by 19 to 28 in copper, TiN and AuAl₂, and in an earlier test by 38 in VN."}, "notes": ["The spectrum is that of independent particles, without local fields or spin–orbit coupling. The free electrons' damping isn't calculated, but taken as 0.1 eV. The transitions between bands are smeared by 0.1 eV, and their lifetimes, which would smooth peaks and dips, are left out.", "A reflectance is a flat surface's at normal incidence, and the colour is that of its mirror reflection in daylight. They and ε are means over polarisations. The film is free-standing and has that mean ε, and the sunlight is AM1.5G. The sphere is far smaller than the wavelength, and a value for a range is a mean over photon energy.", "r²SCAN puts the filled d bands of Ag and Au too high, so any transitions from them begin too low, in a true metal by some tenths of an eV.", "The lowest plasmon is taken as the first energy at which ε₁ rises through zero with an ε₂ under 2, or under 5 if that zero is sharp."], "structure": {"cell": {"a": 8.248, "b": 10.932, "c": 4.841, "beta": 114.55}, "sites": [["Ag", "2a", 0, 0, 0], ["Ag", "4g", 0, 0.2751, 0], ["Ag", "4h", 0, 0.1365, 0.5], ["Au", "4i", 0.3096, 0, 0.8847], ["Au", "8j", 0.1885, 0.3626, 0.619]], "relaxed_in": "r²SCAN", "starting_structure": "a calculated one from the Alexandria database"}, "values": {"unscreened_plasma_energy_of_free_electrons_eV": 6.8, "least_unscreened_plasma_energy_over_polarisations_eV": 6.07, "polarisation_of_plasmon_and_onset": "in the direction in which the crystal conducts best", "lowest_plasmon_eV": null, "interband_onset_eV": null, "reflectance_percent": {"450 nm": 48, "550 nm": 72, "633 nm": 85, "650 nm": 86}, "permittivity_at_633_nm": {"ε1": -14, "ε2": 4.7}, "interband_ε2": {"0.5 eV": 109, "0.75 eV": 49, "1 eV": 25, "1.25 eV": 13, "1.5 eV": 7.9, "2 eV": 3.9, "3 eV": 6.5, "5 eV": 4.1}, "plasmonic_quality_−ε1/ε2_at_633_nm": 3.0, "colour_CIELAB": {"L*": 88, "a*": 3, "b*": 22, "C*": 22}, "sunlight_absorbed_by_an_opaque_piece_percent": 21, "daylight_through_a_10_nm_film_percent": 52, "width_of_hyperbolic_range_eV": 0.0, "absorption_of_a_small_sphere_in_water_um2_per_um3": {"400 to 700 nm": 33, "700 to 1350 nm": 1.6}, "mean_interband_ε2_from_800_to_2500_nm": 33}, "ground_state": {"method": "r²SCAN", "program": "dft", "energy_above_hull_meV_per_atom": 62, "magnetic_order": "none"}, "notes_on_the_results": {"notes": ["The free electrons' plasma energy is 6.80 eV (7.5 at 19° from a, 6.7 at 43° from c and 6.1 along b). The plasmon is given for light polarised in the direction in which the crystal conducts best. That polarisation's ε₁ first rises through zero at 6.00 eV, but with an ε₂ of 3.1 that is too damped to count as a plasmon. With such a loss a zero counts only if its width is under a fifth of its energy, and this one's width is 4.10 eV. That polarisation has no plasmon up to 23 eV.", "Up to 8 eV, the mean ε₂ of the transitions between bands has a local peak of 6.8 at 3.2 eV. For light polarised in the direction in which the crystal conducts best, the ε₂ of the transitions between bands is already over 1 at 0.3 eV, the lowest energy that is looked at, so no onset is given.", "The absorption of a small sphere of it in water has no strong, clear peak between 0.5 and 5 eV, but rises to 89 μm² per μm³ by 5 eV. The sphere's plasmon needs ε₁ near −3.5 and a small ε₂.", "From 5.93 eV to 6.28 eV, ε₁ is negative for one polarisation and positive for another. But to count as hyperbolic it has to be larger in size than ε₂ in both, and no such range is 0.05 eV wide. Within that stretch it comes nearest at 6.09 eV, where ε is −0.19 + 3.3i at 51° from c and 0.20 + 3.2i along b."]}, "run_times": {"this_property": ["r²SCAN single point with independent-particle optics (11 atoms, 324 k-points, 166 bands, k·p interpolation between the k-points): 44 s on 16 vCPUs (AMD EPYC)."]}}